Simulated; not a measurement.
{"formula": "Ti2AlO", "space_group": "P6_3/mmc", "property": "plasma frequency and Fermi velocity", "method": {"name": "r²SCAN", "program": "The DFT code and BoltzTraP2 26.3.1", "known_error": "In our tests on 28 metals, its plasma frequencies missed the measured ones by 13% in the median and were mostly too high, most of all in the magnets Fe and FeSn, at 1.7 and 2.6 times the measured."}, "notes": ["BoltzTraP2 interpolated the bands from 408 irreducible k-points. The sums over the Fermi surface are at 300 K, without spin–orbit coupling. The plasma frequency is Drude's, unscreened. All electrons are taken to have one mean free path λ, which isn't calculated. Correlations that make electrons heavier are left out."], "structure": {"cell": {"a": 2.892, "c": 14.132}, "sites": [["Ti", "4f", "1/3", "2/3", 0.5937], ["Al", "2c", "1/3", "2/3", 0.25], ["O", "2a", 0, 0, 0]], "relaxed_in": "r²SCAN", "starting_structure": "a calculated one, made by putting other elements into a structure from the Materials Project or the Crystallography Open Database and relaxing it with the learned potential PET-OMat"}, "values": {"plasma_frequency_eV": 2.87, "rms_fermi_velocity_1e5_m_per_s": 2.61, "resistivity_times_mean_free_path_1e-16_ohm_m2": 16.8, "lowest_plasma_frequency_eV": 2.19, "highest_plasma_frequency_eV": 3.15, "resistivity_times_mean_free_path_along_best_axis_1e-16_ohm_m2": 13.4, "resistivity_times_mean_free_path_along_worst_axis_1e-16_ohm_m2": 34.3}, "ground_state": {"method": "r²SCAN", "program": "dft", "energy_above_hull_meV_per_atom": 64, "magnetic_order": "none"}, "notes_on_the_results": {"notes": ["The plasma frequency is 3.15 eV in the ab plane and 2.19 along c, with a root mean square of 2.87. On their own k-mesh, these sums have 0.59 states per eV and atom at the Fermi level.", "The resistivity times λ is 13.4 × 10⁻¹⁶ Ω m² in the ab plane and 34.3 along c, with a harmonic mean of 16.8."]}, "run_times": {"this_property": ["r²SCAN single point with band energies, 2 runs (8 atoms, 588 k-points): 8 s (bands at 90 k-points) and 11 s (bands at 168 k-points) on 4 vCPUs (AMD EPYC).", "r²SCAN single point with band energies, 3 runs (8 atoms, 588 k-points): from 7 s (bands at 408 k-points) to 9 s (bands at 320 k-points) on 16 vCPUs (AMD EPYC), summing to 24 s.", "BoltzTraP2, band interpolation and Boltzmann transport, 3 runs (8 atoms, 6 bands): from 4 s (90 irreducible k-points) to 4 s (408 irreducible k-points) on 4 vCPUs (AMD EPYC), summing to 12 s.", "Together these used 8.5 vCPU-minutes."]}}